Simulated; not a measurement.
{"formula": "LiSrPuSe3", "space_group": "P2_1/m", "property": "Bader charges", "method": {"name": "r²SCAN+rVV10, with Bader's analysis of the density", "program": "our DFT code", "known_error": "In our tests on over 100 crystals, our DFT code's and VASP's mean charges of an element differed by 0.01 e in the median, and by about 0.3 e at most, in perchlorates, where our DFT code's match a calculation with all the electrons."}, "notes": ["Sites are numbered by element in the order of the structure's list, and are given only where an element's atoms differ by 0.05 e or more.", "A Bader charge is not an oxidation state: in a salt it's usually smaller, and in an alloy it also counts how the atoms share the space.", "Our own script averages the atoms' charges, and gives any maximum of the density on a bond between two like atoms of a non-metal or metalloid to those atoms.", "The values leave out spin–orbit coupling.", "The remaining notes are on the crystal's structure and ground state.", "A partly filled 5f shell has several states in r²SCAN, and a calculation can end in one that is up to 0.1 eV per atom above the lowest, with another gap and another ranking of the magnetic orders.", "r²SCAN puts the filled 5f levels of plutonium too high and the empty ones too low, so the real gap may be much wider than r²SCAN's.", "r²SCAN+rVV10 can choose the wrong magnetic order, or give one to a crystal that really has none."], "caution": "The crystal's structure or ground state is in some doubt; see the notes after the results.", "structure": {"cell": {"a": 8.655, "b": 4.213, "c": 8.989, "beta": 102.29}, "sites": [["Li", "2e", 0.0859, 0.25, 0.0854], ["Sr", "2e", 0.1836, 0.25, 0.7338], ["Pu", "2e", 0.6689, 0.25, 0.6666], ["Se", "2e", 0.1064, 0.25, 0.3674], ["Se", "2e", 0.5665, 0.25, 0.3327], ["Se", "2e", 0.7895, 0.25, 0.9925]], "relaxed_in": "r²SCAN+rVV10", "starting_structure": "a calculated one from the Alexandria database"}, "values": {"mean_charges_e": {"Li": 0.86, "Sr": 1.53, "Pu": 1.72, "Se": -1.37}, "charges_of_unlike_sites_e": {"Se1": -1.37, "Se2": -1.27, "Se3": -1.48}, "mean_basin_volumes_Å3": {"Li": 3.5, "Sr": 20.0, "Pu": 21.6, "Se": 37.9}}, "ground_state": {"method": "r²SCAN+rVV10", "program": "our DFT code", "energy_above_hull_meV_per_atom": 49, "magnetic_order": "ferromagnetic", "kind_of_order_is_decided_in_this_method": false}, "notes_on_the_results": {"notes": ["The remaining notes are on the crystal's structure and ground state.", "The ground state's moments on plutonium are the spins alone, without the orbital moments that spin–orbit coupling brings. The real moments on plutonium, and their order, may be quite different, or they may vanish.", "The magnetic order is undecided, since the lowest states are too close to rank with confidence."]}, "run_times": {"this_property": ["Our DFT code, r²SCAN+rVV10 single point with Bader charges (12 atoms, 144 k-points, spin-polarised): 2.0 min on 16 vCPUs (Intel Xeon)."]}}